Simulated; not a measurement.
{"what": "One H atom of 5 eV hits a free sheet of graphene, along the normal, as an ion from a plasma would", "aimed_at": "point 1 of an evenly scattered sequence", "series": "Other records change one of the energy, the projectile, the angle, the aim and the surface.", "method": "Born–Oppenheimer dynamics on r²SCAN forces from plane-wave PAW DFT in VASP, at a cutoff of 400 eV, with the PAW files C_GW_new and H_GW, the Γ point, Gaussian smearing of 0.2 eV and no dipole correction. Our script moved the atoms by velocity Verlet, with a varying time step. The slab was relaxed in r²SCAN, to forces of 0.03 eV/Å, and starts at rest, with no thermal or zero-point motion. The H arrives as a neutral atom with 5 eV far from the surface, and stands for an ion that has been neutralised on its way in. It starts spin-polarised, and the total spin is free to change. Atoms over 7.9 Å to the side of the first contact have a weak friction, which takes up what would have spread sideways, unless the projectile has touched them or they're off their sites. Spin-polarised states are tried as atoms come loose. They're also tried every 70 steps while a bond is broken. If a trial's state is lower, and the atom or group that gains the moment is loose, that gets the difference back as motion, having been pulled back by too high a state. Otherwise the difference is lost. Whatever comes clear of the slab is taken out of the cell, and its energy is corrected for the rest of its way by calculating it and the slab apart. The run ends 60 fs after the last atom had 1 eV or was on its way out, or at a limit of time or steps. It goes on for up to 510 fs after the hardest collision while a halogen, or a projectile heavier than He, is driven in and most of the energy is potential, since it may then rebound. If a bond has changed, or the slab has gained or lost an atom, it's then relaxed with its back held, which is a sudden quench.", "surface": "The sheet has the bulk crystal's lattice, and hangs free. The cell is C₁₅₀, over 391 Å², and 0.0 Å thick.", "known_errors": "This is one trajectory, and no yield or mean. The first collision changes smoothly with the aim and the energy, but what leaves and what damage stays can change wholly with a shift of a few tenths of an Å, as a real surface's vibrations would bring. The surface is undamaged, where one under a plasma is soon disordered. The electrons stay in their ground state, so an ion's neutralisation energy and any heating of the electrons are left out. Along the part of its path that lies no more than 1 Å outside the slab, Lindhard and Scharff's formula puts the projectile's loss to them at 0.5 eV (10% of its energy), which is only a rough guide for so slow an atom. The usual cells' sizes and frictions were tested with the learned potential NEP89 and a ZBL repulsion, on 780 impacts of Ar at 25 to 75 eV on 13 surfaces, against cells of about 800 to 1,500 atoms, which for the amorphous ones were wider but no deeper. The projectile's fate was the same in 97%, and the energy that it kept differed by a mean 0.4% of the impact's. Where either cell lost an atom off its top, both lost as many in about 70%. The counts of broken bonds differed by 28% of their mean. The sheet has no substrate, which would stiffen it, and could catch or send back what passes through. This sort of impact hasn't been checked against measurements.", "depths": "Depths count down from the host's top, which is the highest atom of its own elements in the slab at rest, outside any loose molecule, and are negative above that. Bonds are judged by distance.", "first_atoms_near_the_line_of_flight_in_r²SCAN": [{"atom": "C", "depth_Å": 0.0, "off_the_line_by_Å": 1.1, "bonded_to": "3 C", "its_shortest_bond_Å": 1.42}, {"atom": "C", "depth_Å": 0.0, "off_the_line_by_Å": 1.11, "bonded_to": "3 C", "its_shortest_bond_Å": 1.42}, {"atom": "C", "depth_Å": 0.0, "off_the_line_by_Å": 1.46, "bonded_to": "3 C", "its_shortest_bond_Å": 1.42}, {"atom": "C", "depth_Å": 0.0, "off_the_line_by_Å": 1.48, "bonded_to": "3 C", "its_shortest_bond_Å": 1.42}], "the_hardest_collision": {"about": "The step with the greatest force on the projectile, before anything had left. Its potential energy counts from the slab at rest and the projectile far away, and is a single point in each method on r²SCAN's structures. ", "fs": 9.1, "depth_Å": -0.22, "nearest_atom": "C", "distance_Å": 1.04, "r²SCAN_force_eV_per_Å": 6.3, "the_projectile's_kinetic_energy_eV": 1.46, "potential_energy_eV": {"r²SCAN": 3.4, "r²SCAN+rVV10": 3.38, "PBEsol": 3.01, "RPBE": 3.52}, "the_methods'_spread": "0.51 eV, which is 10% of the impact's energy"}, "starting_structure": {"about": "36 atoms at and beneath the first contact, relaxed in r²SCAN. All places are in Cartesian Å, with x and y from the aim, and z from the host's top. The line of flight crosses x = y = 0 at z = 2.00.", "cell": [[-18.41, -10.629, 0.0], [0.0, -21.258, 0.0], [0.0, 0.0, 14.0]], "atoms": ["C -1.03 -0.38 0.00", "C 0.20 -1.09 0.00", "C -1.03 1.03 0.00", "C 1.43 -0.38 0.00", "C 0.20 1.74 0.00", "C 1.43 1.03 0.00", "C -2.26 -1.09 0.00", "C 0.20 -2.51 0.00", "C -2.26 1.74 0.00", "C 2.65 -1.09 0.00", "C 0.20 3.16 0.00", "C 2.65 1.74 0.00", "C -2.26 -2.51 0.00", "C -1.03 -3.22 0.00", "C -3.48 -0.38 0.00", "C 1.43 -3.22 0.00", "C -3.48 1.03 0.00", "C 2.65 -2.51 0.00", "C -2.26 3.16 0.00", "C 3.88 -0.38 0.00", "C -1.03 3.87 0.00", "C 3.88 1.03 0.00", "C 1.43 3.87 0.00", "C 2.65 3.16 0.00", "C -3.48 -3.22 0.00", "C -1.03 -4.64 0.00", "C -4.71 -1.09 0.00", "C 1.43 -4.64 0.00", "C -4.71 1.74 0.00", "C 3.88 -3.22 0.00", "C -3.48 3.87 0.00", "C 5.11 -1.09 0.00", "C -4.71 -2.51 0.00", "C 0.20 -5.35 0.00", "C -1.03 5.28 0.00", "C 5.11 1.74 0.00"]}, "run_times": ["r²SCAN relaxation in VASP (150 atoms): 742 s on 32 vCPUs (AMD EPYC).", "single points of a free atom or molecule in VASP, in several spin states (r²SCAN) (1 atoms): 30 s on 16 vCPUs (AMD EPYC).", "a leg of a r²SCAN trajectory in VASP, 3 runs (151 atoms): 3,457 to 8,294 s each on 32 vCPUs (AMD EPYC, Intel Xeon).", "single points in VASP (r²SCAN, r²SCAN+rVV10, PBEsol, RPBE), 2 runs (150 to 151 atoms): 431 to 455 s each on 32 vCPUs (Intel Xeon).", "single points of a free atom or molecule in VASP, in several spin states (r²SCAN, r²SCAN+rVV10, PBEsol, RPBE) (1 atoms): 65 s on 16 vCPUs (AMD EPYC).", "r²SCAN single point in VASP, with Bader's charges by critic2 (150 atoms): 205 s on 32 vCPUs (AMD EPYC)."]}